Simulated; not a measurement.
{"material": "amorphous Nb₀.₆Ta₀.₄O₂.₅ on Ge", "family": "amorphous insulators on silicon, germanium and other cubic channels", "design": {"channel": "Ge", "host": "Nb", "guest": "Ta", "share": 0.4, "nitrogen": 0}, "what": "one periodic stack of amorphous Nb₀.₆Ta₀.₄O₂.₅ and Ge(001), with two interfaces", "formula": "Nb20Ta14Ge88O101", "method": "A stack is periodic, with two abrupt interfaces on Ge(001), and has no native oxide, interlayer, hydrogen or fixed charge. The insulator has just enough extra anions to take the electrons of the faces' cut bonds. The insulator was melted and quenched between the faces by the learned potential PET-MAD, with every mass set to 25 u, under restraints that keep the channel whole, its back bonds free of anions, the anions apart and the film unpolarised. Then r²SCAN relaxed it for up to about eight steps at one k-point, with the channel's inner planes held, and lined up the two sides by the potentials at their atoms. The insulator's edges are medians over 6 cells of the glass alone, which PET-MAD quenched and r²SCAN relaxed. They are from PBE0 with 1/ε∞ of exact exchange, in one snapshot of PET-MAD's zero-point and 300 K vibrations. The channel's edges are HSE06's at r²SCAN's lattice, with the valence edge raised as spin–orbit coupling raises r²SCAN's. The code is our DFT code, but for the channel's lattice and spin–orbit shift and the glass's ε∞, which are VASP's.", "check_against_measurements": {"summary": "This method failed its check, against internal photoemission from one group on 12 channels and photoemission from seven groups on silicon. Between channels, a change in the insulator's conduction edge over the channel's valence edge was 0.68 eV off (root mean square), where 0.5 was allowed and predicting no change gives 0.70. A change of insulator was 0.69 eV off for electrons, against 0.64, and 0.87 for holes, against 0.92. Without silica, both were about twice as far off as predicting no change. Against internal photoemission, the conduction edges of insulators other than silica lay 0.5 eV too low on silicon, on average, and 0.5 eV too high on germanium. Barriers for holes were 0.7 eV too high on average, and Al₂O₃'s and HfO₂'s on silicon 0.9 to 2.3 eV too high. Nine of the alloy channels weren't compared, SiGe among them. The channel's gap, which the barrier for electrons subtracts, is unchecked, as are the density, the permittivity and the bonds.", "properties": {}}, "caveats": ["The potential feels no long-range field, and it sets where the ions near the interface end up, and so the interface's dipole. Melting eight pairs again in r²SCAN moved their mean barriers by up to 0.7 eV, and the standard errors leave that out.", "A stack has a gap if r²SCAN gives it over 0.3 eV at its one k-point. The others are averaged in, and the mean is unsound if they are the majority.", "By our own rule, a cell is partly crystallised if its cations' strongest Bragg peak is over half a perfect crystal's. Glassy ones have 0.15 to 0.4 of it, and some lie between.", "The hybrid's gaps of these glasses can miss those of real films by about 2 eV either way. Silica's is 9.9 eV against a measured 8.9 (Afanas'ev and Stesmans, 2000)."], "this_stack": {"electron_barrier_ev": 1.218, "hole_barrier_ev": 3.22, "r2scan_gap_at_one_k_point_ev": 0.994}, "mean_of_all_stacks": {"electron_barrier_ev": 1.093, "hole_barrier_ev": 3.344, "percent_with_a_gap": 100.0}, "partly_crystallised": false, "strongest_bragg_peak_of_the_cations": 0.271, "mean_atom_of_the_channel_faces": {"bonds_to_insulator_anions": 2.062, "bonds_to_insulator_cations": 0.0, "bonds_along_the_face": 0.0, "share_with_under_four_bonds": 0.062}, "largest_force_left_ev_angstrom": 0.115, "quench_ps": 13.8, "structure_from_learned_potential": {"lattice_angstrom": [[11.361, 0.0, 0.0], [0.0, 11.361, 0.0], [0.0, 0.0, 35.079]], "sites_fractional": [["Ge", 0.0254, 0.0166, 0.3968], ["Ge", 0.2504, 0.1909, 0.4155], ["Ge", 0.9655, 0.4703, 0.4071], ["Ge", 0.287, 0.7585, 0.406], ["Ge", 0.4878, 0.9817, 0.4216], ["Ge", 0.7857, 0.2403, 0.4078], ["Ge", 0.5187, 0.5261, 0.4053], ["Ge", 0.71, 0.749, 0.412], ["Ge", 0.1196, 0.3905, 0.3642], ["Ge", 0.3874, 0.1021, 0.3679], ["Ge", 0.1377, 0.8643, 0.3654], ["Ge", 0.3903, 0.6305, 0.3607], ["Ge", 0.6302, 0.366, 0.3717], ["Ge", 0.8849, 0.1249, 0.3586], ["Ge", 0.6104, 0.887, 0.3671], ["Ge", 0.8616, 0.6308, 0.3725], ["Ge", 0.0075, 0.254, 0.3223], ["Ge", 0.2518, 0.9975, 0.3243], ["Ge", 0.9968, 0.745, 0.3278], ["Ge", 0.2547, 0.5061, 0.324], ["Ge", 0.4987, 0.2489, 0.3281], ["Ge", 0.7476, 0.9974, 0.3248], ["Ge", 0.5077, 0.7581, 0.3222], ["Ge", 0.7484, 0.4987, 0.3278], ["Ge", 0.125, 0.125, 0.2834], ["Ge", 0.375, 0.375, 0.2834], ["Ge", 0.125, 0.625, 0.2834], ["Ge", 0.375, 0.875, 0.2834], ["Ge", 0.625, 0.125, 0.2834], ["Ge", 0.875, 0.375, 0.2834], ["Ge", 0.625, 0.625, 0.2834], ["Ge", 0.875, 0.875, 0.2834], ["Ge", 0.0, 0.0, 0.2429], ["Ge", 0.25, 0.25, 0.2429], ["Ge", 0.0, 0.5, 0.2429], ["Ge", 0.25, 0.75, 0.2429], ["Ge", 0.5, 0.0, 0.2429], ["Ge", 0.75, 0.25, 0.2429], ["Ge", 0.5, 0.5, 0.2429], ["Ge", 0.75, 0.75, 0.2429], ["Ge", 0.125, 0.375, 0.2024], ["Ge", 0.375, 0.125, 0.2024], ["Ge", 0.125, 0.875, 0.2024], ["Ge", 0.375, 0.625, 0.2024], ["Ge", 0.625, 0.375, 0.2024], ["Ge", 0.875, 0.125, 0.2024], ["Ge", 0.625, 0.875, 0.2024], ["Ge", 0.875, 0.625, 0.2024], ["Ge", 0.0, 0.25, 0.1619], ["Ge", 0.25, 0.0, 0.1619], ["Ge", 0.0, 0.75, 0.1619], ["Ge", 0.25, 0.5, 0.1619], ["Ge", 0.5, 0.25, 0.1619], ["Ge", 0.75, 0.0, 0.1619], ["Ge", 0.5, 0.75, 0.1619], ["Ge", 0.75, 0.5, 0.1619], ["Ge", 0.125, 0.125, 0.1214], ["Ge", 0.375, 0.375, 0.1214], ["Ge", 0.125, 0.625, 0.1214], ["Ge", 0.375, 0.875, 0.1214], ["Ge", 0.625, 0.125, 0.1214], ["Ge", 0.875, 0.375, 0.1214], ["Ge", 0.625, 0.625, 0.1214], ["Ge", 0.875, 0.875, 0.1214], ["Ge", 0.002, 0.9994, 0.0807], ["Ge", 0.2524, 0.2498, 0.0792], ["Ge", 0.002, 0.4992, 0.0827], ["Ge", 0.2471, 0.7566, 0.0833], ["Ge", 0.5016, 0.9977, 0.0788], ["Ge", 0.7479, 0.2541, 0.0826], ["Ge", 0.4931, 0.5073, 0.0811], ["Ge", 0.7447, 0.7545, 0.0791], ["Ge", 0.1307, 0.3843, 0.041], ["Ge", 0.3803, 0.1269, 0.0386], ["Ge", 0.1353, 0.8821, 0.0416], ["Ge", 0.3733, 0.6435, 0.0427], ["Ge", 0.6223, 0.3834, 0.0443], ["Ge", 0.8783, 0.1319, 0.0441], ["Ge", 0.6216, 0.8749, 0.0338], ["Ge", 0.8805, 0.6286, 0.0445], ["Ge", 0.9732, 0.2855, 0.0063], ["Ge", 0.2538, 0.0063, 0.9974], ["Ge", 0.0248, 0.7327, 0.007], ["Ge", 0.2368, 0.5356, 0.0031], ["Ge", 0.5343, 0.2347, 0.0037], ["Ge", 0.7439, 0.0288, 0.0018], ["Ge", 0.4576, 0.7781, 0.9927], ["Ge", 0.7609, 0.4966, 0.0062], ["O", 0.386, 0.448, 0.8264], ["O", 0.5059, 0.3092, 0.9608], ["O", 0.9254, 0.4275, 0.8299], ["O", 0.7235, 0.0075, 0.5154], ["O", 0.6375, 0.5177, 0.8423], ["O", 0.9367, 0.2996, 0.6644], ["O", 0.8244, 0.0059, 0.9593], ["Nb", 0.0855, 0.2211, 0.6673], ["Ta", 0.7664, 0.3941, 0.8298], ["O", 0.7846, 0.0252, 0.7733], ["Ta", 0.6798, 0.5322, 0.9077], ["O", 0.016, 0.2856, 0.9578], ["Nb", 0.2154, 0.5056, 0.6983], ["O", 0.4042, 0.8974, 0.8878], ["O", 0.0026, 0.2755, 0.7734], ["O", 0.4058, 0.4754, 0.4372], ["Nb", 0.772, 0.8138, 0.8595], ["O", 0.1458, 0.0227, 0.5732], ["O", 0.481, 0.7074, 0.9486], ["O", 0.7911, 0.4726, 0.7], ["Ta", 0.0708, 0.1149, 0.8591], ["Nb", 0.2693, 0.0402, 0.6127], ["Ta", 0.2396, 0.4918, 0.4483], ["Ta", 0.9916, 0.9208, 0.692], ["O", 0.8241, 0.9508, 0.6921], ["O", 0.1419, 0.2022, 0.7178], ["O", 0.9987, 0.0454, 0.8115], ["O", 0.214, 0.3523, 0.4082], ["O", 0.2743, 0.8604, 0.6114], ["O", 0.773, 0.9883, 0.8545], ["O", 0.3954, 0.7994, 0.6841], ["O", 0.9566, 0.9967, 0.4993], ["O", 0.733, 0.2348, 0.8218], ["O", 0.1506, 0.4695, 0.7462], ["Nb", 0.6841, 0.5337, 0.7365], ["O", 0.1498, 0.3968, 0.6681], ["Nb", 0.4591, 0.31, 0.6989], ["O", 0.4383, 0.6692, 0.8627], ["Nb", 0.827, 0.0915, 0.8185], ["O", 0.7638, 0.6609, 0.7555], ["O", 0.5738, 0.0923, 0.7555], ["O", 0.0706, 0.5014, 0.4431], ["O", 0.9441, 0.7754, 0.7197], ["Nb", 0.4966, 0.5625, 0.8147], ["O", 0.7387, 0.8398, 0.454], ["Nb", 0.2968, 0.3042, 0.8405], ["Ta", 0.4784, 0.772, 0.7296], ["O", 0.1648, 0.1908, 0.8198], ["Nb", 0.9264, 0.7217, 0.7685], ["O", 0.1708, 0.2297, 0.8875], ["O", 0.348, 0.8814, 0.9769], ["O", 0.3925, 0.2827, 0.885], ["O", 0.4309, 0.0669, 0.6071], ["Ta", 0.4224, 0.0807, 0.7709], ["O", 0.6017, 0.0714, 0.6779], ["Nb", 0.2367, 0.8225, 0.6611], ["O", 0.248, 0.658, 0.4443], ["O", 0.72, 0.5385, 0.9594], ["O", 0.387, 0.2015, 0.731], ["O", 0.6348, 0.1288, 0.9863], ["O", 0.1611, 0.8718, 0.7145], ["O", 0.8507, 0.7734, 0.8165], ["O", 0.5179, 0.4974, 0.9131], ["O", 0.0773, 0.7912, 0.7832], ["Ta", 0.5796, 0.1349, 0.6243], ["O", 0.0272, 0.0765, 0.9169], ["Ta", 0.3856, 0.3752, 0.9303], ["O", 0.1228, 0.6293, 0.985], ["O", 0.0149, 0.0734, 0.6663], ["O", 0.4629, 0.2525, 0.651], ["O", 0.7804, 0.1825, 0.7163], ["O", 0.9251, 0.8, 0.975], ["Nb", 0.2274, 0.8395, 0.765], ["O", 0.2327, 0.0329, 0.7722], ["O", 0.2052, 0.6515, 0.6742], ["O", 0.127, 0.1108, 0.9921], ["Ta", 0.7797, 0.3069, 0.6836], ["Nb", 0.3742, 0.6314, 0.9106], ["O", 0.2416, 0.4295, 0.4972], ["O", 0.064, 0.8415, 0.6515], ["O", 0.9274, 0.947, 0.4283], ["O", 0.6289, 0.1859, 0.5743], ["O", 0.1168, 0.8854, 0.9473], ["O", 0.7696, 0.1294, 0.4453], ["Ta", 0.0491, 0.4239, 0.7899], ["Ta", 0.817, 0.9841, 0.468], ["O", 0.3727, 0.4532, 0.7001], ["O", 0.6129, 0.8724, 0.7277], ["O", 0.5639, 0.6349, 0.7147], ["O", 0.7615, 0.4068, 0.8884], ["O", 0.4946, 0.7222, 0.7917], ["O", 0.1684, 0.9695, 0.8725], ["Nb", 0.0048, 0.0611, 0.5472], ["O", 0.4694, 0.0016, 0.8191], ["O", 0.6951, 0.2602, 0.6417], ["O", 0.3988, 0.9204, 0.7516], ["O", 0.7491, 0.4373, 0.7791], ["O", 0.2517, 0.7371, 0.9131], ["O", 0.8831, 0.1776, 0.5581], ["O", 0.3828, 0.2148, 0.8075], ["O", 0.1095, 0.1257, 0.4217], ["O", 0.3108, 0.7105, 0.748], ["Nb", 0.6951, 0.0198, 0.7185], ["O", 0.6113, 0.3547, 0.7106], ["O", 0.7459, 0.6762, 0.8921], ["O", 0.9749, 0.5711, 0.7747], ["O", 0.3006, 0.1972, 0.4633], ["O", 0.1903, 0.1901, 0.6269], ["O", 0.3282, 0.2159, 0.5478], ["O", 0.1673, 0.4157, 0.8251], ["O", 0.2643, 0.2948, 0.956], ["Nb", 0.9556, 0.9227, 0.9381], ["O", 0.2954, 0.8303, 0.8171], ["Ta", 0.1391, 0.188, 0.9423], ["Nb", 0.2392, 0.2571, 0.5103], ["Nb", 0.0958, 0.1251, 0.7647], ["O", 0.88, 0.3521, 0.4272], ["O", 0.2575, 0.0011, 0.6637], ["O", 0.5396, 0.4963, 0.77], ["Nb", 0.4459, 0.8513, 0.8371], ["O", 0.9262, 0.1869, 0.859], ["O", 0.8471, 0.3717, 0.9984], ["O", 0.2719, 0.0548, 0.943], ["O", 0.8948, 0.9674, 0.5726], ["O", 0.3414, 0.514, 0.966], ["O", 0.3754, 0.866, 0.4281], ["O", 0.0926, 0.1982, 0.5207], ["O", 0.6876, 0.0103, 0.6109], ["O", 0.616, 0.8205, 0.8485], ["Nb", 0.7521, 0.072, 0.5641], ["O", 0.9071, 0.8517, 0.8947], ["Ta", 0.2537, 0.9103, 0.913], ["O", 0.0072, 0.0182, 0.7394], ["O", 0.6118, 0.6335, 0.4286], ["O", 0.2959, 0.4917, 0.8978]]}, "structure_after_r2scan": {"lattice_angstrom": [[11.361, 0.0, 0.0], [0.0, 11.361, 0.0], [0.0, 0.0, 35.079]], "sites_fractional": [["Ge", 0.0232, 0.0163, 0.3937], ["Ge", 0.2457, 0.1925, 0.4131], ["Ge", 0.9636, 0.4696, 0.4045], ["Ge", 0.285, 0.7578, 0.4042], ["Ge", 0.4822, 0.9806, 0.421], ["Ge", 0.7839, 0.2407, 0.4047], ["Ge", 0.5147, 0.523, 0.4026], ["Ge", 0.7037, 0.7458, 0.4078], ["Ge", 0.1156, 0.3924, 0.3621], ["Ge", 0.3859, 0.1027, 0.3672], ["Ge", 0.1361, 0.8624, 0.3646], ["Ge", 0.3889, 0.6312, 0.3593], ["Ge", 0.6269, 0.3634, 0.3707], ["Ge", 0.8821, 0.1241, 0.3566], ["Ge", 0.6057, 0.8896, 0.3662], ["Ge", 0.8594, 0.6302, 0.3712], ["Ge", 0.0071, 0.2534, 0.3213], ["Ge", 0.2514, 0.9972, 0.324], ["Ge", 0.9958, 0.7444, 0.3266], ["Ge", 0.2541, 0.5057, 0.323], ["Ge", 0.4966, 0.2472, 0.3269], ["Ge", 0.7451, 0.9952, 0.3236], ["Ge", 0.5078, 0.7589, 0.3211], ["Ge", 0.7465, 0.4967, 0.3271], ["Ge", 0.125, 0.125, 0.2834], ["Ge", 0.375, 0.375, 0.2834], ["Ge", 0.125, 0.625, 0.2834], ["Ge", 0.375, 0.875, 0.2834], ["Ge", 0.625, 0.125, 0.2834], ["Ge", 0.875, 0.375, 0.2834], ["Ge", 0.625, 0.625, 0.2834], ["Ge", 0.875, 0.875, 0.2834], ["Ge", 0.0, 0.0, 0.2429], ["Ge", 0.25, 0.25, 0.2429], ["Ge", 0.0, 0.5, 0.2429], ["Ge", 0.25, 0.75, 0.2429], ["Ge", 0.5, 0.0, 0.2429], ["Ge", 0.75, 0.25, 0.2429], ["Ge", 0.5, 0.5, 0.2429], ["Ge", 0.75, 0.75, 0.2429], ["Ge", 0.125, 0.375, 0.2024], ["Ge", 0.375, 0.125, 0.2024], ["Ge", 0.125, 0.875, 0.2024], ["Ge", 0.375, 0.625, 0.2024], ["Ge", 0.625, 0.375, 0.2024], ["Ge", 0.875, 0.125, 0.2024], ["Ge", 0.625, 0.875, 0.2024], ["Ge", 0.875, 0.625, 0.2024], ["Ge", 0.0, 0.25, 0.1619], ["Ge", 0.25, 0.0, 0.1619], ["Ge", 0.0, 0.75, 0.1619], ["Ge", 0.25, 0.5, 0.1619], ["Ge", 0.5, 0.25, 0.1619], ["Ge", 0.75, 0.0, 0.1619], ["Ge", 0.5, 0.75, 0.1619], ["Ge", 0.75, 0.5, 0.1619], ["Ge", 0.125, 0.125, 0.1214], ["Ge", 0.375, 0.375, 0.1214], ["Ge", 0.125, 0.625, 0.1214], ["Ge", 0.375, 0.875, 0.1214], ["Ge", 0.625, 0.125, 0.1214], ["Ge", 0.875, 0.375, 0.1214], ["Ge", 0.625, 0.625, 0.1214], ["Ge", 0.875, 0.875, 0.1214], ["Ge", 0.0022, 0.9981, 0.0806], ["Ge", 0.2522, 0.248, 0.079], ["Ge", 0.0024, 0.4974, 0.0823], ["Ge", 0.2484, 0.7543, 0.0826], ["Ge", 0.5014, 0.9957, 0.0784], ["Ge", 0.7489, 0.2527, 0.0824], ["Ge", 0.4941, 0.505, 0.0811], ["Ge", 0.7442, 0.753, 0.0791], ["Ge", 0.1285, 0.3789, 0.0396], ["Ge", 0.377, 0.1216, 0.0374], ["Ge", 0.1322, 0.877, 0.0403], ["Ge", 0.3715, 0.6365, 0.0414], ["Ge", 0.6194, 0.3783, 0.0434], ["Ge", 0.8769, 0.1285, 0.0431], ["Ge", 0.6183, 0.8696, 0.0325], ["Ge", 0.8766, 0.624, 0.0438], ["Ge", 0.9698, 0.2823, 0.0054], ["Ge", 0.2536, 0.9966, 0.996], ["Ge", 0.022, 0.7254, 0.0062], ["Ge", 0.2328, 0.5311, 0.0021], ["Ge", 0.5321, 0.2288, 0.0029], ["Ge", 0.7395, 0.0254, 0.0023], ["Ge", 0.4543, 0.7679, 0.9911], ["Ge", 0.7586, 0.4891, 0.0058], ["O", 0.3754, 0.431, 0.8236], ["O", 0.4982, 0.2994, 0.9594], ["O", 0.9155, 0.416, 0.8276], ["O", 0.7157, 0.0022, 0.5114], ["O", 0.6272, 0.5027, 0.8393], ["O", 0.9246, 0.2836, 0.6596], ["O", 0.821, 0.9959, 0.9599], ["Nb", 0.0733, 0.2062, 0.6643], ["Ta", 0.7566, 0.3805, 0.8282], ["O", 0.7736, 0.0156, 0.7695], ["Ta", 0.6732, 0.5186, 0.9074], ["O", 0.0116, 0.2723, 0.9567], ["Nb", 0.2024, 0.4921, 0.6957], ["O", 0.3952, 0.882, 0.8845], ["O", 0.9917, 0.261, 0.7708], ["O", 0.4015, 0.4736, 0.4345], ["Nb", 0.7627, 0.7996, 0.8572], ["O", 0.1368, 0.0131, 0.569], ["O", 0.4754, 0.6951, 0.9469], ["O", 0.7815, 0.4585, 0.6976], ["Ta", 0.0625, 0.0985, 0.8573], ["Nb", 0.2586, 0.0252, 0.6093], ["Ta", 0.236, 0.491, 0.4466], ["Ta", 0.9809, 0.9049, 0.6897], ["O", 0.814, 0.9344, 0.6897], ["O", 0.1289, 0.1863, 0.7151], ["O", 0.9894, 0.03, 0.8087], ["O", 0.2111, 0.3535, 0.4055], ["O", 0.2617, 0.847, 0.6081], ["O", 0.7609, 0.9736, 0.85], ["O", 0.385, 0.7815, 0.6808], ["O", 0.9492, 0.9919, 0.4965], ["O", 0.7242, 0.2221, 0.8189], ["O", 0.1401, 0.454, 0.7438], ["Nb", 0.6742, 0.5177, 0.7345], ["O", 0.1374, 0.3827, 0.6657], ["Nb", 0.4468, 0.2962, 0.6968], ["O", 0.4289, 0.6548, 0.8596], ["Nb", 0.818, 0.0781, 0.8154], ["O", 0.753, 0.6488, 0.7521], ["O", 0.5616, 0.0773, 0.7512], ["O", 0.0672, 0.5009, 0.4407], ["O", 0.9359, 0.7585, 0.7172], ["Nb", 0.4856, 0.547, 0.8126], ["O", 0.7359, 0.837, 0.4493], ["Nb", 0.2877, 0.2879, 0.8387], ["Ta", 0.4675, 0.7557, 0.7267], ["O", 0.1548, 0.1744, 0.8171], ["Nb", 0.9143, 0.7048, 0.7659], ["O", 0.1632, 0.2131, 0.8847], ["O", 0.3427, 0.8695, 0.9745], ["O", 0.383, 0.2713, 0.8833], ["O", 0.4203, 0.0524, 0.6035], ["Ta", 0.4114, 0.0644, 0.7682], ["O", 0.5947, 0.0543, 0.6735], ["Nb", 0.2255, 0.8077, 0.6584], ["O", 0.2434, 0.6567, 0.4417], ["O", 0.7138, 0.5298, 0.9586], ["O", 0.3745, 0.1891, 0.7293], ["O", 0.6341, 0.126, 0.9848], ["O", 0.1519, 0.858, 0.7109], ["O", 0.8447, 0.7568, 0.8148], ["O", 0.5114, 0.4852, 0.9113], ["O", 0.0682, 0.7737, 0.7795], ["Ta", 0.5686, 0.1223, 0.6204], ["O", 0.0186, 0.0643, 0.9143], ["Ta", 0.3771, 0.3631, 0.9291], ["O", 0.119, 0.6229, 0.9834], ["O", 0.005, 0.058, 0.6642], ["O", 0.4505, 0.2357, 0.6493], ["O", 0.7678, 0.1697, 0.712], ["O", 0.9212, 0.7857, 0.9727], ["Nb", 0.2167, 0.8247, 0.7624], ["O", 0.2235, 0.0175, 0.7689], ["O", 0.1926, 0.637, 0.6707], ["O", 0.1219, 0.0948, 0.9894], ["Ta", 0.7685, 0.2946, 0.6799], ["Nb", 0.3677, 0.6194, 0.9091], ["O", 0.236, 0.4286, 0.4953], ["O", 0.0533, 0.8278, 0.6486], ["O", 0.9246, 0.9477, 0.4255], ["O", 0.6174, 0.1767, 0.5711], ["O", 0.1087, 0.8741, 0.9447], ["O", 0.7645, 0.1276, 0.4418], ["Ta", 0.0385, 0.4084, 0.7878], ["Ta", 0.8108, 0.9814, 0.4637], ["O", 0.3596, 0.4389, 0.6967], ["O", 0.6012, 0.8573, 0.7235], ["O", 0.553, 0.6186, 0.7122], ["O", 0.7528, 0.3938, 0.8862], ["O", 0.4827, 0.7065, 0.7882], ["O", 0.1613, 0.9541, 0.8706], ["Nb", 0.996, 0.0577, 0.5436], ["O", 0.4616, 0.9835, 0.8153], ["O", 0.6812, 0.2491, 0.6386], ["O", 0.3888, 0.9058, 0.7474], ["O", 0.7394, 0.4244, 0.7769], ["O", 0.2451, 0.7241, 0.9116], ["O", 0.8702, 0.1735, 0.5532], ["O", 0.3737, 0.1969, 0.806], ["O", 0.1039, 0.1288, 0.418], ["O", 0.2985, 0.696, 0.7446], ["Nb", 0.6833, 0.0047, 0.7152], ["O", 0.5992, 0.343, 0.7072], ["O", 0.7333, 0.6623, 0.8893], ["O", 0.9626, 0.5543, 0.7709], ["O", 0.2908, 0.198, 0.4615], ["O", 0.1772, 0.1752, 0.6239], ["O", 0.3189, 0.2134, 0.5459], ["O", 0.1579, 0.3991, 0.8224], ["O", 0.2558, 0.282, 0.9536], ["Nb", 0.946, 0.911, 0.9373], ["O", 0.2857, 0.8168, 0.8137], ["Ta", 0.1312, 0.1735, 0.9407], ["Nb", 0.23, 0.2571, 0.5088], ["Nb", 0.086, 0.1104, 0.7625], ["O", 0.8774, 0.3524, 0.4242], ["O", 0.2476, 0.9867, 0.6603], ["O", 0.5298, 0.481, 0.7678], ["Nb", 0.4368, 0.8342, 0.8345], ["O", 0.9169, 0.1705, 0.856], ["O", 0.848, 0.3699, 0.9943], ["O", 0.2679, 0.0427, 0.9409], ["O", 0.8857, 0.9655, 0.5699], ["O", 0.3313, 0.5039, 0.9632], ["O", 0.3696, 0.8664, 0.4267], ["O", 0.0833, 0.1975, 0.5195], ["O", 0.6771, 0.0, 0.6065], ["O", 0.6083, 0.8048, 0.8439], ["Nb", 0.7431, 0.0652, 0.56], ["O", 0.8914, 0.844, 0.8935], ["Ta", 0.2467, 0.8975, 0.9119], ["O", 0.9983, 0.0028, 0.7367], ["O", 0.608, 0.6308, 0.4253], ["O", 0.2912, 0.4804, 0.8952]]}, "definitions": "The barrier for holes is the channel's valence edge less the insulator's, and that for electrons is the insulator's conduction edge less the channel's. By our own rule, the glass's valence edge passes over one filled level for every 20 anions, which in oxides usually puts it 0.2 to 0.7 eV under the highest, and with nitrogen can put it further. Its conduction edge passes over up to as many empty levels that are spread over fewer than ten atoms.", "run_times": ["r²SCAN and HSE06 on the channel's crystal in our DFT code (8 atoms): 44 s on 16 vCPUs (Intel Xeon).", "melt, quench and vibrations of the glass with PET-MAD, 6 runs (98 atoms): 1,903 to 2,252 s each on 4 vCPUs (AMD EPYC).", "r²SCAN relaxation of the glass in our DFT code, 6 runs (98 atoms): 242 to 1,054 s each on 16 vCPUs (AMD EPYC, Intel Xeon).", "levels of the glass in our DFT code, once with HSE06 and twice with dielectric-dependent PBE0, 6 runs (98 atoms): 221 to 472 s each on 16 vCPUs (AMD EPYC, Intel Xeon).", "melt and quench of the insulator on the channel with PET-MAD, 10 runs (223 atoms): 529 to 1,405 s each on 16 vCPUs (AMD EPYC, Intel Xeon).", "r²SCAN relaxation of the stack in our DFT code, 10 runs (223 atoms): 254 to 591 s each on 16 vCPUs (AMD EPYC, Intel Xeon)."]}